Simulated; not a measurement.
{"material": "amorphous SiO₂/largely crystalline HfO₂ with an oxide layer of 50% Sn and 50% Ti, at 10.9×10¹⁴ cations/cm²", "family": "thinner and thicker dipole layers between amorphous silica and largely crystalline hafnia", "design": {"dopant": "Ti", "codopant": "Sn", "share": 50, "cations": 12}, "added_cations_1e14_per_cm2": {"Sn": 5.44, "Ti": 5.44}, "method": "Learned potentials made this structure. NEP89 quenched the two films, and PET-MAD relaxed them, and then, with every mass set to 25 u, melted the middle of the stack at 5000 K, held it at 3200 K for 4.5 ps, cooled it to 1400 K in 9 ps and then to 100 K, and relaxed it. r²SCAN at 500 eV (PAW, Γ point, dipole correction) then relaxed it for up to 12 steps, towards 0.12 eV/Å. Atoms tagged 0 stayed where the potentials put them, and those tagged 2 moved as one body. The undoped stacks' and crystalline oxides' values were calculated beforehand in the DFT code, with the same PAW files. A threshold shift is the vacuum step of a blank, which is the same stack with a layer of HfO₂, less this stack's. The blank's layer has as many cations as this one. What HSE06 adds to the blank is taken from a blank with eight. No cell was tested for whether bonds still join the silica to the hafnia.", "check_against_measurements": "At this dose the method failed its check. With La, Al and Y, mean shifts from the blank were 0.37 V off, where predicting no shift gives 0.29, though the three came out in the measured order. From the stack with no layer, which wasn't the check's zero, they were 0.20 V off. The measured values were interpolated or scaled from other doses, and the other elements and quantities are unchecked at this one. No measured shift was compared for Sn. Measured with Ti alone, in other stacks: about +0.25 V for 1 nm of its oxide (Maeng et al., Applied Physics Letters 96, 082905, 2010).", "limits": "There is no silicon channel, gate metal or fixed charge, and the layer was put at the interface by hand. The potentials have no explicit long-range electrostatics. PET-MAD's energies favour large dipoles more than r²SCAN's do, so it probably exaggerates differences between layers. The slab's free faces can set its gap. The melt's height is fixed by an assumed volume for each oxide, which the added thickness mostly repeats.", "note": "This is one small glass. Its step scatters from glass to glass by 0.6 to 1.2 V, depending on the layer, so only the mean of many is a prediction. A state's shares are as the DFT code divides it among the atoms, and another division would give other shares.", "zero_of_the_shifts": "The blank only adds HfO₂ to HfO₂, which should shift nothing, yet its vacuum step lies 0.41 ± 0.05 V from that of the stack with no layer, for an unknown cause. So the zero of these shifts is unsure by about that much, and those from the blank were mostly more negative than the measured ones. This layer's mean shift is negative from the blank and positive from the stack with no layer, so the calculation doesn't show which way it moves a threshold.", "threshold_shift_of_all_cells_V": {"mean": -0.137, "standard_error": 0.065, "cells": 120, "mean_from_the_stack_with_no_layer": 0.294}, "r2SCAN": {"vacuum_step_hafnia_less_silica_eV": -1.145, "slab_gap_eV": 2.856, "highest_filled_state_shares": {"Si": 0.01, "O": 0.96, "Hf": 0.02, "Sn": 0.01, "Ti": 0.01}, "lowest_empty_state_shares": {"Si": 0.05, "O": 0.52, "Hf": 0.01, "Sn": 0.32, "Ti": 0.09}, "threshold_shift_V": -0.479, "largest_force_left_eV_per_angstrom": 0.097, "dopants": {"Sn": {"effective_coordination_number": 4.79, "oxygen_bond_angstrom": 2.014, "share_of_its_oxygens_on_Si": 0.28, "share_of_its_oxygens_on_Hf": 0.4}, "Ti": {"effective_coordination_number": 4.37, "oxygen_bond_angstrom": 1.884, "share_of_its_oxygens_on_Si": 0.24, "share_of_its_oxygens_on_Hf": 0.48}}, "Si_O_Si_bridges": 41, "oxygens_on_one_Si": 14, "O_O_bonds": 0}, "structure_from_the_learned_potentials": {"cell_angstrom": [10.5, 10.5, 30.0], "elements": "Si Si O O O O Si Si O Si Si Si O O Si O O O O O Si Si Si O Si Si O O Si Si O Si O O O O O Si Si O O O O O O O O O O O Si O Si O O O Si O O O Si O O O O O O O O Si Si O O O O O Hf Hf Hf O O O Hf O O O O O Hf O Hf O Hf O O O O Hf O O Hf O Hf Hf Hf O O Hf Hf O Hf O O O O O Hf O O O O O Hf Hf Hf O Hf O Hf O O O O O O Hf O O O O O Hf O Hf O O O Sn O Ti Sn O Ti O O Ti O Ti Ti O O Sn Sn O O Ti O Sn O O O O O O O O O O O Sn", "tags": "111011101000100000101010100111110001000011100110010010100101111001100101112111111212122221212121122212221112112222121112212121122211112222221121111111111111111111111111111111111111", "positions_angstrom": [[5.061, 10.358, 12.749], [8.091, 1.086, 8.952], [2.029, 5.707, 9.335], [2.651, 1.291, 7.004], [8.228, 0.76, 15.688], [8.46, 0.397, 18.909], [4.971, 4.862, 11.304], [8.625, 1.405, 5.895], [8.086, 7.117, 12.358], [2.862, 2.906, 6.935], [1.826, 6.92, 8.288], [10.411, 3.842, 5.845], [3.923, 9.249, 13.101], [6.499, 3.457, 7.168], [7.624, 4.631, 7.212], [4.256, 3.054, 6.013], [7.015, 5.874, 6.388], [8.949, 10.359, 5.472], [4.71, 5.51, 9.712], [7.37, 8.236, 5.346], [0.778, 8.289, 10.593], [3.783, 0.12, 7.042], [3.298, 4.721, 9.546], [3.461, 9.398, 6.011], [8.454, 8.16, 11.211], [7.291, 8.768, 8.553], [8.755, 1.414, 7.538], [9.027, 3.758, 10.994], [9.886, 0.198, 11.257], [7.693, 3.905, 10.074], [6.409, 10.091, 13.581], [2.813, 9.169, 16.351], [2.096, 7.242, 5.142], [6.136, 8.044, 7.663], [7.091, 1.838, 5.409], [9.788, 7.702, 10.429], [9.135, 4.276, 6.758], [0.604, 6.722, 5.629], [6.324, 7.329, 6.199], [3.176, 3.6, 8.393], [4.737, 1.425, 12.938], [1.473, 7.409, 11.746], [7.362, 2.375, 9.567], [7.843, 4.937, 8.776], [9.776, 2.42, 5.263], [7.316, 8.136, 10.035], [1.421, 8.245, 9.105], [1.421, 3.504, 6.428], [3.222, 7.095, 7.464], [1.383, 4.093, 15.831], [3.409, 7.758, 5.986], [8.639, 8.682, 7.594], [9.585, 3.037, 12.369], [4.869, 7.239, 5.477], [3.764, 8.151, 10.437], [10.0, 7.893, 5.364], [8.78, 8.806, 5.945], [5.104, 10.355, 11.017], [7.026, 10.352, 8.801], [6.49, 4.338, 11.04], [4.661, 2.764, 13.831], [10.18, 1.534, 12.068], [4.994, 4.132, 12.974], [5.224, 0.85, 6.817], [3.758, 9.966, 8.503], [4.62, 5.332, 15.875], [3.461, 4.088, 11.058], [0.204, 5.249, 5.008], [0.657, 6.54, 7.246], [4.263, 9.534, 9.954], [5.748, 2.313, 6.296], [9.36, 0.605, 9.796], [8.171, 7.681, 19.291], [5.94, 2.451, 21.439], [7.671, 2.454, 24.986], [0.71, 4.572, 19.314], [7.218, 5.906, 19.386], [4.842, 4.141, 20.87], [4.634, 7.535, 20.873], [6.304, 5.713, 17.559], [6.0, 3.938, 19.265], [2.421, 5.959, 24.98], [9.614, 7.753, 20.874], [10.113, 2.457, 24.929], [8.686, 5.932, 21.076], [7.673, 5.953, 24.981], [2.414, 9.458, 24.984], [10.066, 7.71, 22.972], [8.817, 7.706, 24.559], [8.708, 2.437, 20.798], [6.23, 9.454, 23.459], [0.721, 2.441, 21.25], [8.818, 0.703, 24.561], [5.624, 9.411, 21.112], [7.344, 4.2, 23.17], [2.917, 6.129, 13.764], [0.582, 9.496, 21.33], [3.565, 0.705, 24.559], [4.817, 0.704, 22.974], [7.346, 0.702, 23.173], [9.827, 4.276, 20.801], [4.817, 7.703, 22.972], [3.565, 7.707, 24.556], [3.567, 4.206, 24.561], [9.656, 0.588, 20.831], [9.96, 9.13, 17.221], [8.57, 4.433, 19.055], [0.981, 5.959, 23.453], [7.017, 9.42, 19.149], [6.041, 5.948, 21.205], [6.231, 5.953, 23.458], [7.345, 7.705, 23.171], [4.817, 4.204, 22.976], [10.068, 0.705, 22.973], [5.524, 7.613, 19.079], [10.114, 5.958, 24.926], [1.87, 6.227, 19.663], [8.467, 9.486, 21.024], [0.724, 5.987, 21.387], [2.095, 7.709, 23.165], [2.096, 0.708, 23.168], [3.572, 2.682, 20.484], [6.23, 2.451, 23.459], [7.603, 2.444, 18.992], [0.978, 9.458, 23.454], [6.503, 7.499, 14.688], [4.791, 0.857, 20.817], [10.109, 9.458, 24.929], [0.982, 2.457, 23.456], [2.42, 2.458, 24.985], [3.505, 5.692, 20.806], [9.148, 3.662, 15.809], [0.653, 1.205, 15.961], [0.512, 0.481, 19.24], [4.856, 9.454, 24.927], [8.818, 4.202, 24.557], [4.862, 2.454, 24.933], [4.863, 5.958, 24.932], [7.666, 9.454, 24.992], [2.096, 4.207, 23.17], [2.841, 8.103, 20.354], [10.483, 4.118, 17.309], [10.068, 4.203, 22.971], [2.436, 2.048, 16.098], [3.199, 0.169, 15.905], [5.814, 2.909, 15.006], [3.267, 6.139, 18.156], [1.884, 2.018, 19.678], [1.65, 2.745, 17.903], [8.351, 6.679, 14.095], [7.162, 9.428, 15.31], [6.055, 0.852, 19.317], [10.412, 7.753, 16.147], [8.366, 2.708, 13.398], [0.528, 7.765, 19.416], [5.497, 3.817, 16.9], [3.178, 2.857, 14.414], [4.698, 6.763, 17.332], [1.679, 9.361, 19.569], [4.138, 8.193, 16.342], [1.59, 8.354, 15.621], [3.314, 7.525, 12.354], [9.759, 0.601, 17.191], [7.38, 5.166, 14.304], [0.765, 9.851, 11.062], [7.879, 2.654, 15.168], [6.734, 9.321, 17.221], [5.465, 5.813, 14.158], [10.397, 6.187, 17.106], [8.818, 8.29, 15.074], [0.306, 3.942, 12.891], [10.221, 6.386, 14.424], [9.494, 2.416, 18.048], [2.959, 0.292, 20.109], [8.761, 9.648, 11.834], [7.028, 2.802, 17.092], [2.327, 9.271, 17.923], [5.021, 6.383, 12.181], [4.13, 2.826, 17.21], [1.243, 5.096, 14.148]]}, "structure_after_r2SCAN": {"cell_angstrom": [10.5, 10.5, 30.0], "elements": "Si Si O O O O Si Si O Si Si Si O O Si O O O O O Si Si Si O Si Si O O Si Si O Si O O O O O Si Si O O O O O O O O O O O Si O Si O O O Si O O O Si O O O O O O O O Si Si O O O O O Hf Hf Hf O O O Hf O O O O O Hf O Hf O Hf O O O O Hf O O Hf O Hf Hf Hf O O Hf Hf O Hf O O O O O Hf O O O O O Hf Hf Hf O Hf O Hf O O O O O O Hf O O O O O Hf O Hf O O O Sn O Ti Sn O Ti O O Ti O Ti Ti O O Sn Sn O O Ti O Sn O O O O O O O O O O O Sn", "tags": "111011101000100000101010100111110001000011100110010010100101111001100101112111111212122221212121122212221112112222121112212121122211112222221121111111111111111111111111111111111111", "positions_angstrom": [[4.939, 10.403, 12.73], [8.06, 1.106, 8.948], [2.003, 5.708, 9.331], [2.651, 1.291, 7.004], [8.044, 0.787, 15.647], [8.184, 0.413, 18.823], [4.927, 4.894, 11.276], [8.625, 1.405, 5.895], [8.079, 7.081, 12.313], [2.862, 2.906, 6.935], [1.826, 6.92, 8.288], [10.411, 3.842, 5.845], [3.81, 9.286, 13.084], [6.499, 3.457, 7.168], [7.624, 4.631, 7.212], [4.256, 3.054, 6.013], [7.015, 5.874, 6.388], [8.949, 10.359, 5.472], [4.682, 5.534, 9.681], [7.37, 8.236, 5.346], [0.735, 8.334, 10.543], [3.783, 0.12, 7.042], [3.279, 4.732, 9.529], [3.461, 9.398, 6.011], [8.432, 8.157, 11.189], [7.291, 8.768, 8.553], [8.755, 1.414, 7.538], [8.973, 3.721, 10.976], [9.843, 0.213, 11.276], [7.643, 3.905, 10.064], [6.289, 10.17, 13.567], [2.628, 9.227, 16.308], [2.096, 7.242, 5.142], [6.136, 8.044, 7.663], [7.091, 1.838, 5.409], [9.75, 7.742, 10.359], [9.135, 4.276, 6.758], [0.604, 6.722, 5.629], [6.324, 7.329, 6.199], [3.176, 3.6, 8.393], [4.56, 1.459, 12.895], [1.402, 7.454, 11.709], [7.288, 2.389, 9.529], [7.843, 4.937, 8.776], [9.776, 2.42, 5.263], [7.278, 8.143, 10.035], [1.41, 8.264, 9.072], [1.421, 3.504, 6.428], [3.222, 7.095, 7.464], [1.22, 4.121, 15.801], [3.409, 7.758, 5.986], [8.639, 8.682, 7.594], [9.487, 3.024, 12.372], [4.869, 7.239, 5.477], [3.716, 8.151, 10.424], [10.0, 7.893, 5.364], [8.78, 8.806, 5.945], [5.046, 10.369, 11.013], [7.026, 10.352, 8.801], [6.447, 4.361, 11.027], [4.491, 2.812, 13.766], [10.115, 1.527, 12.131], [4.922, 4.166, 12.939], [5.224, 0.85, 6.817], [3.758, 9.966, 8.503], [4.424, 5.38, 15.764], [3.429, 4.108, 11.035], [0.204, 5.249, 5.008], [0.657, 6.54, 7.246], [4.232, 9.527, 9.952], [5.748, 2.313, 6.296], [9.308, 0.663, 9.833], [7.874, 7.669, 19.224], [5.581, 2.438, 21.379], [7.277, 2.446, 24.916], [0.473, 4.508, 19.284], [6.926, 5.885, 19.349], [4.524, 4.137, 20.799], [4.311, 7.538, 20.79], [6.023, 5.713, 17.515], [5.779, 3.944, 19.259], [2.027, 5.951, 24.91], [9.29, 7.744, 20.798], [9.719, 2.449, 24.859], [8.344, 5.915, 21.018], [7.279, 5.945, 24.911], [2.021, 9.45, 24.914], [9.673, 7.702, 22.902], [8.424, 7.698, 24.489], [8.385, 2.446, 20.722], [5.837, 9.446, 23.389], [0.389, 2.427, 21.186], [8.425, 0.695, 24.491], [5.293, 9.404, 21.068], [6.95, 4.193, 23.099], [2.785, 6.152, 13.704], [0.235, 9.498, 21.254], [3.171, 0.697, 24.489], [4.423, 0.696, 22.904], [6.952, 0.694, 23.103], [9.517, 4.278, 20.726], [4.424, 7.695, 22.902], [3.171, 7.699, 24.486], [3.174, 4.198, 24.491], [9.328, 0.586, 20.759], [9.796, 9.165, 17.174], [8.327, 4.462, 18.964], [0.588, 5.951, 23.383], [6.738, 9.426, 19.078], [5.694, 5.955, 21.145], [5.837, 5.945, 23.388], [6.951, 7.697, 23.101], [4.423, 4.196, 22.906], [9.675, 0.697, 22.903], [5.218, 7.648, 19.002], [9.72, 5.95, 24.856], [1.548, 6.234, 19.552], [8.129, 9.492, 20.933], [0.373, 6.008, 21.292], [1.701, 7.702, 23.095], [1.702, 0.7, 23.098], [3.27, 2.684, 20.357], [5.836, 2.443, 23.389], [7.339, 2.444, 18.902], [0.585, 9.451, 23.384], [6.403, 7.54, 14.591], [4.478, 0.843, 20.744], [9.715, 9.451, 24.858], [0.588, 2.45, 23.386], [2.026, 2.45, 24.915], [3.181, 5.683, 20.667], [8.975, 3.689, 15.75], [0.449, 1.248, 15.891], [0.22, 0.49, 19.168], [4.462, 9.446, 24.856], [8.424, 4.195, 24.486], [4.468, 2.446, 24.863], [4.47, 5.95, 24.862], [7.273, 9.446, 24.922], [1.702, 4.199, 23.099], [2.512, 8.096, 20.297], [10.281, 4.124, 17.257], [9.674, 4.196, 22.901], [2.234, 2.095, 16.02], [3.017, 0.227, 15.869], [5.633, 2.913, 14.95], [2.959, 6.206, 18.036], [1.564, 2.025, 19.621], [1.429, 2.727, 17.83], [8.273, 6.687, 14.068], [7.038, 9.435, 15.256], [5.767, 0.842, 19.256], [10.282, 7.778, 16.13], [8.224, 2.714, 13.353], [0.212, 7.788, 19.346], [5.278, 3.864, 16.797], [2.995, 2.944, 14.321], [4.431, 6.795, 17.267], [1.374, 9.357, 19.499], [3.956, 8.255, 16.277], [1.424, 8.412, 15.547], [3.229, 7.556, 12.335], [9.57, 0.63, 17.14], [7.271, 5.187, 14.316], [0.725, 9.892, 11.018], [7.711, 2.671, 15.113], [6.539, 9.324, 17.139], [5.39, 5.848, 14.116], [10.323, 6.215, 17.122], [8.701, 8.307, 15.034], [0.183, 3.957, 12.903], [10.12, 6.389, 14.442], [9.269, 2.434, 18.003], [2.624, 0.299, 20.094], [8.736, 9.631, 11.84], [6.823, 2.874, 17.02], [2.106, 9.299, 17.87], [4.94, 6.414, 12.153], [3.91, 2.889, 17.137], [1.15, 5.115, 14.119]]}, "run_times": ["melt and quench of 2 cells with the learned potential PET-MAD, 64 runs (180 atoms): 2,502 to 6,397 s each on 4 vCPUs (AMD EPYC, Intel Xeon).", "r²SCAN relaxation, 127 runs (180 atoms): 124 to 801 s each on 16 vCPUs (AMD EPYC, Intel Xeon).", "HSE06 single point, 4 runs (180 atoms): 538 to 1,555 s each on 16 vCPUs (AMD EPYC, Intel Xeon)."]}